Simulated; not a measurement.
{"formula": "VSnSb", "space_group": "Fddd", "property": "magnetic ground state among collinear orders", "method": {"name": "r²SCAN", "program": "dft", "known_error": "On metals of V to Ni other than oxides and halides in our tests, it told rightly whether a magnet has a net moment or is an antiferromagnet in 82 of 96, made strong magnets' net moments 14% too large on average, and gave moments to 13 of 22 that have no magnetic order. Its competing phases and elements may have used any of our builds. Put on one zero, their energies agreed within 0.13 meV per atom in nine of ten, but about one magnetic run in fifty ended in another state."}, "notes": ["The moments are spins alone, and a site's is that within a sphere whose radius is about 0.4 of its atom's shortest bond.", "The values with spin–orbit coupling rest on a further run, with no atom moved and the spins started along c. All the others leave it out.", "r²SCAN puts grey tin, the reference for Sn, about 0.1 eV per atom too far below white tin, the metal (against the real difference in Mehl et al., arXiv:2010.07168). So a metal's formation energy can be about 0.1 eV too high for each Sn atom, as our fit to measured intermetallics also finds, with a wide scatter. That changes its energy above the hull only where elemental Sn is a competing phase.", "Plain r²SCAN's moments in the antiferromagnetic metals that we tested were about right where the measured ones are large, but 1 to 2 μB too high where those are about 2 μB or less. Plain r²SCAN also gives moments, small or large, to many metals that have no magnetic order."], "caution": "Some of these results are doubtful; see the notes after them.", "values": {"magnetic_order": "antiferromagnetic", "kind_of_order_is_decided_in_this_method": true, "net_moment_μB_per_formula_unit": 0.0, "site_moments_μB": {"V": [1.04, -1.04]}, "with_spin_orbit": {"sizes_of_spin_moments_μB": {"V": 1.01}}, "without_it_on_the_same_k_points": {"sizes_of_spin_moments_μB": {"V": 1.01}}, "list_of_orders": [{"order": "the ground state's order (spins opposed in all of the V–V pairs at 2.75 Å)", "energy_meV_per_magnetic_atom": -14.7}, {"order": "no moments", "energy_meV_per_magnetic_atom": 0}]}, "structure": {"origin_choice": 2, "cell": {"a": 5.58, "b": 9.558, "c": 18.32}, "sites": [["V", "16g", 0.125, 0.125, 0.2517], ["Sn", "16g", 0.125, 0.125, 0.5452], ["Sb", "16f", 0.125, 0.289, 0.125]], "relaxed_in": "r²SCAN", "starting_structure": "a calculated one from the Open Quantum Materials Database"}, "ground_state": {"method": "r²SCAN", "program": "dft", "energy_above_hull_meV_per_atom": 138}, "notes_on_the_results": {"notes": ["By their coarse meshes of k-points, the list's energies can be several meV off.", "Another structure of this formula, one from OQMD in space group Fddd too but with its atoms arranged differently, lies 47 meV per atom below the crystal.", "Spins are opposed in all of the V–V pairs at 2.77 Å. The spins form alternating (011) layers, 2.1 Å apart. Only some starts reach its moments, and DFT often gives such a metal moments that the real one lacks, so this one's may not be real.", "This is the lowest state found from 12 collinear starts. The list's distances and energies, per V, are from rougher runs with fewer k-points, on the structure relaxed from parallel spins. With the two compared states relaxed and with the full k-points, this state lies 16.4 meV per V below the state without moments."]}}